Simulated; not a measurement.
{"formula": "InGaTe3", "space_group": "P2_1/c", "property": "band gap", "method": {"name": "HSE06, without phonons or spin–orbit coupling, but for the values that name the coupling", "program": "dft", "known_error": "In our tests on 150 semiconductors to which it gave 1 to 4 eV, HSE06 missed the measured gap by 0.3 eV on average, and was up to about 1 eV too narrow in ionic ones."}, "notes": ["HSE06's band edges were sought on its k-mesh, at points where the ground state's bands lie at or near their edges, and where its own levels pointed to a narrower gap. So a place that symmetry doesn't fix is usually taken from those bands, and is only rough.", "The change that spin–orbit coupling makes to the gap is from HSE06 made self-consistent with it.", "HSE06's band edges weren't searched for again with the coupling, so its gap with that may really be narrower.", "In our tests on 16 gaps under 4 eV, HSE06 with the coupling was 0.2 eV narrower than measured on average, and it can be 1 eV narrower in an ionic crystal.", "Coordinates of k are in the reciprocal axes of the conventional cell."], "caution": "The crystal's structure or ground state is in some doubt; see the notes after the results.", "values": {"band_gap_eV": 1.19, "gap_type": "indirect, but nearly direct", "valence_top_at": "near k = (0, 0.14, 0)", "conduction_bottom_at": "Γ", "least_direct_gap_eV": 1.2, "least_direct_gap_at": "Γ", "band_gap_with_spin_orbit_eV": 0.98, "gap_type_with_spin_orbit": "direct, or nearly so", "least_direct_gap_with_spin_orbit_eV": 0.98}, "structure": {"cell": {"a": 7.442, "b": 8.092, "c": 13.359, "beta": 123.35}, "sites": [["In", "4e", 0.076, 0.246, 0.499], ["Ga", "4e", 0.2839, 0.536, 0.8562], ["Te", "4e", 0.0988, 0.0455, 0.6795], ["Te", "4e", 0.2782, 0.551, 0.6602], ["Te", "4e", 0.4425, 0.2477, 0.4792]], "relaxed_in": "r²SCAN+rVV10", "starting_structure": "a calculated one from the Alexandria database"}, "ground_state": {"method": "r²SCAN+rVV10", "program": "dft", "energy_above_hull_meV_per_atom": 37, "band_gap_eV": 0.82, "band_gap_with_spin_orbit_eV": 0.64, "magnetic_order": "none"}, "notes_on_the_results": {"notes": ["At their nearest, the two edges' k-points lie 0.11 Å⁻¹ apart.", "The remaining notes are on the crystal's structure and ground state.", "The ground state's band edges weren't searched for again with spin–orbit coupling, so its gap with that may be too wide."]}, "run_times": {"this_property": ["HSE06 single point with band energies (20 atoms, 24 k-points, bands at 6 k-points): 29 s on 32 vCPUs (AMD EPYC).", "HSE06 single point with band energies (20 atoms, 8 k-points, bands at 1 k-point): 18 s on 16 vCPUs (AMD EPYC).", "HSE06+SOC single point with band energies (20 atoms, 8 k-points, bands at 1 k-point): 74 s on 32 vCPUs (AMD EPYC).", "Together these used 60 vCPU-minutes."]}}